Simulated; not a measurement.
{"formula": "Ba2ZnP2", "space_group": "Ibam", "property": "orbital make-up of the electronic states", "method": {"name": "r²SCAN+rVV10, with Löwdin's projections of the states", "program": "our DFT code", "known_error": "In our tests on 61 crystals, our DFT code and VASP agreed within 0.05 eV on a centre and 1 point on a share nine times in ten, but another choice of orbitals often changes a share by 10 to 60% of itself, and typically moves a centre by 0.1 eV, or by 0.3 for an early metal's d and 0.7 for a metal's p."}, "notes": ["Our DFT code projects the states on free atoms' orbitals, made orthogonal by Löwdin's method, and our own script averages over energy, so counts and shares are approximate.", "A shell's centre is the mean energy of the middle 80% of its filled states, over all its element's atoms, and its marks are the means around their 10% and 90% points. Its count includes its share of the bonds, so a formally empty shell has one too.", "In our tests against measurement (in arXiv:1505.05245 and arXiv:2007.11150), r²SCAN put the d states of Zn and Cd 1.6 to 3.2 eV too high.", "Energies are from the valence-band top, and states are counted down to −17 eV. A shell may have gaps between its marks, so its centre is a mean and needn't be a level. Weight in a distant band can pull a mark far out, and the centre too.", "The shares of the highest filled and the lowest empty state are means over any states that are degenerate with them. Those within 0.3 eV can differ, since a flatter band nearby can outweigh that state.", "The rest of the states lies in shells that aren't named, such as most elements' outer s, or in no orbital, as between the atoms. Most metals' empty p shells aren't projected on, so their neighbours' counts and shares take in part of that weight.", "The empty d shell of Ba is projected on for the shares, and not for the counts.", "The d shell of Ba is wide enough to take in part of the neighbours' states, so its weight in the filled states can be too high.", "These states are calculated without spin–orbit coupling, which would split Ba 5p."], "caution": "The crystal's structure or ground state is in some doubt; see the notes after the results.", "structure": {"cell": {"a": 6.747, "b": 13.142, "c": 6.366}, "sites": [["Ba", "8j", 0.1922, 0.36, 0], ["Zn", "4a", 0, 0, 0.25], ["P", "8j", 0.1978, 0.1052, 0]], "relaxed_in": "r²SCAN+rVV10", "starting_structure": "a calculated one, made by putting other elements into a structure from the Materials Project or the Crystallography Open Database and relaxing it with the learned potential PET-OMat"}, "values": {"filled_shells": {"Ba 5p": {"electrons_per_atom": 6.0, "centre_eV": -13.27, "lower_mark_eV": -13.6, "upper_mark_eV": -12.6}, "Zn 3d": {"electrons_per_atom": 10.0, "centre_eV": -6.91, "lower_mark_eV": -7.3, "upper_mark_eV": -6.7}, "P 3p": {"electrons_per_atom": 4.9, "centre_eV": -1.62, "lower_mark_eV": -4.1, "upper_mark_eV": -0.5}}, "shares_within_0.3_eV_of_the_valence_band_top_percent": {"P 3p": 85, "Ba 5d": 7, "Zn 3d": 2, "the rest": 5}, "shares_within_0.3_eV_of_the_conduction_band_bottom_percent": {"Ba 5d": 85, "P 3p": 9, "the rest": 6}, "shares_of_the_highest_filled_state_percent": {"P 3p": 90, "Ba 5d": 3, "Zn 3d": 2, "the rest": 5}, "shares_of_the_lowest_empty_state_percent": {"Ba 5d": 91, "P 3p": 6, "the rest": 3}}, "ground_state": {"method": "r²SCAN+rVV10", "program": "our DFT code", "energy_above_hull_meV_per_atom": 0, "magnetic_order": "none"}, "notes_on_the_results": {"notes": ["The highest energy at which Ba 5p holds most of the states is −13.00 eV, and the next band begins 2.70 eV above that.", "The remaining notes are on the crystal's structure and ground state.", "At its size, the gap in r²SCAN+rVV10 is typically 20 to 40% too narrow, by our tests, and can be under half the real one."]}, "run_times": {"this_property": ["Our DFT code, r²SCAN+rVV10 single point with density of states, 2 runs (10 atoms, 5×5×5 k-mesh, 10×10×10 k-mesh for the density of states): 25 to 28 s each on 16 vCPUs (AMD EPYC).", "Of these, the runs added for the analysis of the shells (methods run: r²SCAN+rVV10) used 6.7 vCPU-minutes.", "Of these, the runs added for the analysis of the band edges (methods run: r²SCAN+rVV10) used 7.5 vCPU-minutes.", "A calculation may also rest on runs that weren't added for it."]}}